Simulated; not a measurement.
{"formula": "Po", "space_group": "Pm-3m", "property": "surface energy and work function", "of": {"face": "(1 1 0)", "termination": "half a plane of Po, with Po at 2.35 Å beneath it as cut"}, "method": {"name": "r²SCAN+rVV10 on a slab", "program": "dft", "known_error": "In our r²SCAN tests, work functions were 0.2 eV too low on average and up to 0.7 (37 faces of 16 crystals), and five elements' mean surface energies within 21% of measurement; compounds' are untested."}, "notes": ["The surface stress is rough: in our test on one face of a metal, it went from 0.8 to 1.9 N/m with the mesh and the thickness.", "The cut leaves half of one plane on each side, and a face that ends in a whole plane can have very different values.", "The cut breaks 12.9 Po–Po (3.32 Å) bonds per nm², for the two new faces together.", "The values leave out spin–orbit coupling.", "The remaining notes are on the crystal's structure and ground state.", "A real form can lie above another if it is made at high pressure or temperature. DFT can also misrank two forms, as r²SCAN puts rutile above anatase, and hcp Co above bcc."], "values": {"surface_energy_J_per_m2": 0.41, "work_function_eV": 4.49, "tensile_surface_stress_averaged_over_directions_N_per_m": 0.6, "outer_atoms_move_out_from_slab_middle_A": {"Po": -0.31}}, "structure": {"cell": {"a": 3.316}, "sites": [["Po", "1a", 0, 0, 0]], "relaxed_in": "r²SCAN+rVV10", "starting_structure": "a measured one from the Crystallography Open Database", "slab": {"atoms": 14, "thickness_A": 16.4, "surface_cell": {"a": 3.32, "b": 9.38, "gamma": 90.0}}}, "ground_state": {"method": "r²SCAN+rVV10", "program": "dft", "energy_above_hull_meV_per_atom": 24, "magnetic_order": "none"}, "notes_on_the_results": {"notes": ["The slab is bare and stoichiometric. A learned potential (PET-MAD) chose its cut and starting positions, from which r²SCAN+rVV10 relaxed it, with its middle held. A reconstruction may have been missed, and no other thickness was tried.", "Another cut of this face gives 0.42 J/m².", "The remaining notes are on the crystal's structure and ground state.", "The crystal lies 24 meV per atom above another structure of this formula, one built by analogy with a form of Te, in space group P3_221."]}, "run_times": {"this_property": ["The learned potential PET-MAD, screening and relaxations of candidate slabs, 3 runs (at most 112 atoms): from 22 s (1 face) to 56 s (7 faces) on 16 vCPUs (AMD EPYC), summing to 1.7 min.", "r²SCAN+rVV10 relaxation in a fixed cell (5 atoms, 121 k-points, cell with vacuum, 3 steps): 88 s on 4 vCPUs (Intel Xeon Platinum 8259CL).", "r²SCAN+rVV10 relaxation in a fixed cell, 4 runs (cell with vacuum): from 51 s (7 atoms, 88 k-points, 4 steps) to 8.2 min (20 atoms, 33 k-points, 5 steps) on 16 vCPUs (Intel Xeon), summing to 19 min.", "r²SCAN+rVV10 single point, 5 runs: from 7 s (5 atoms, 289 k-points, cell with vacuum) to 2.3 min (20 atoms, 68 k-points, cell with vacuum) on 16 vCPUs (Intel Xeon), summing to 5.5 min.", "r²SCAN+rVV10 single point, 5 runs: from 4 s (1 atom, 5,780 k-points) to 83 s (7 atoms, 204 k-points, cell with vacuum) on 4 vCPUs, summing to 3.2 min.", "Together these used 7.2 vCPU-hours.", "These runs were for 5 cuts of its faces together."]}}